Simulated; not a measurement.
{"formula": "Gd4Si2O7S3", "space_group": "I4_1/amd", "property": "magnetic ordering temperature, exchange couplings and magnons", "method": {"name": "r²SCAN fit to collinear orders' energies, with a classical Monte Carlo", "program": "The DFT code and UppASD 6.0.2", "known_error": "Our tests had too few crystals with such spins to give its error."}, "notes": ["These values belong to the calculated collinear order, which may well not be the real one, and another order would have others.", "The couplings are from the energies of collinear orders, with the relaxed crystal held. 23 runs were made, in cells of up to 128 atoms. The k-meshes have 8 to 16 points.", "The model leaves out anisotropy, which can hold a collinear order against a small gain.", "The Curie–Weiss temperature is much rougher than an ordering temperature, and can have the wrong sign where couplings compete.", "A coupling's neighbours are the number of such pairs that an atom of its first site has, on average.", "With the same couplings, quantum spins S would have mean-field and Curie–Weiss temperatures (S + 1)/S times as large as these classical ones.", "The model leaves out the spins' dipolar energy, which matters where they order at a few kelvin.", "An element's sites are numbered as they come in the structure.", "The remaining notes are on the crystal's structure and ground state.", "The gap in r²SCAN is typically 20 to 30% too narrow, by our tests.", "r²SCAN can choose the wrong magnetic order, or give one to a crystal that really has none."], "caution": "Some of these results are doubtful; see the notes after them.", "values": {"curie_temperature_K": null, "mean_field_temperature_K": null, "curie_weiss_temperature_K": -14, "model_keeps_the_order": false, "magnon_bandwidth_meV": null, "mean_spins_with_what_they_induce_μB": {"Gd1": 7.0, "Gd2": 7.0}, "chief_couplings": [{"pair": "Gd1–Gd2", "distance_Å": 3.78, "neighbours": 2, "spins": "opposed", "J_meV": -0.45}, {"pair": "Gd1–Gd2", "distance_Å": 4.04, "neighbours": 2, "spins": "opposed", "J_meV": -0.26}, {"pair": "Gd1–Gd2", "distance_Å": 5.55, "neighbours": 2, "spins": "opposed", "J_meV": -0.45}, {"pair": "Gd1–Gd2", "distance_Å": 6.81, "neighbours": 2, "spins": "opposed", "J_meV": 0.01}, {"pair": "Gd1–Gd1", "distance_Å": 3.92, "neighbours": 2, "spins": "parallel", "J_meV": 0.06}, {"pair": "Gd1–Gd1", "distance_Å": 4.04, "neighbours": 2, "spins": "parallel", "J_meV": -0.3}, {"pair": "Gd1–Gd1", "distance_Å": 5.72, "neighbours": 1, "spins": "parallel", "J_meV": -0.74}, {"pair": "Gd2–Gd2", "distance_Å": 4.04, "neighbours": 2, "spins": "parallel", "J_meV": -0.3}, {"pair": "Gd2–Gd2", "distance_Å": 5.42, "neighbours": 4, "spins": "parallel", "J_meV": 0.03}, {"pair": "Gd2–Gd2", "distance_Å": 5.57, "neighbours": 1, "spins": "parallel", "J_meV": -0.7}, {"pair": "Gd2–Gd2", "distance_Å": 6.21, "neighbours": 1, "spins": "parallel", "J_meV": -0.02}, {"pair": "Gd2–Gd2", "distance_Å": 6.41, "neighbours": 2, "spins": "parallel", "J_meV": 0.01}]}, "structure": {"origin_choice": 2, "cell": {"a": 11.775, "c": 13.828}, "sites": [["Gd", "16g", 0.1717, 0.4217, 0.875], ["Gd", "16h", 0, 0.0135, 0.342], ["Si", "16h", 0, 0.1252, 0.0969], ["O", "8e", 0, 0.25, 0.1476], ["O", "16h", 0, 0.0198, 0.1744], ["O", "32i", 0.121, 0.1092, 0.0423], ["S", "4a", 0, 0.75, 0.125], ["S", "4b", 0, 0.25, 0.375], ["S", "16f", 0.3527, 0, 0]], "relaxed_in": "r²SCAN", "starting_structure": "a measured one from the Crystallography Open Database"}, "ground_state": {"method": "r²SCAN", "program": "dft", "energy_above_hull_meV_per_atom": 0, "magnetic_order": "ferrimagnetic", "kind_of_order_is_decided_in_this_method": false}, "notes_on_the_results": {"notes": ["They are fitted to E = −Σ J e·e over pairs of unit vectors, so a positive J favours parallel spins. There are 16 couplings, out to 6.8 Å, which take in those of longer bonds. Of the couplings, 4 are too small to tell from none, and taken as none. The fit misses the energies by 0.00 meV per spin, where those energies span 2.3 meV per spin.", "All of one atom's couplings add up to: Gd1 +1.08, Gd2 +1.09 meV. In such a sum each counts as positive where it favours this order. In the model, parallel spins lie 2.3 meV per spin above this order, with the structure held.", "Cooled in UppASD, the model ends in a spiral or canted state, 0.67 meV per spin below this order. That gain is 55.2% of the cooled state's energy. In that state the Gd2–Gd2 pairs at 5.57 Å that are parallel in this order have a mean cosine of −1.00, and the Gd1–Gd1 pairs at 5.72 Å that are parallel in this order have a mean cosine of −1.00.", "In a classical Monte Carlo (UppASD) the cooled state orders at 5.6 K, against 9.4 K in mean field. Since that state isn't the collinear order that was calculated, neither of its temperatures is given as a value.", "The remaining notes are on the crystal's structure and ground state.", "The magnetic order is undecided, since the lowest states are too close to rank with confidence. Its opposed Gd moments are equal, as in an antiferromagnet, and it counts as ferrimagnetic only because no symmetry relates their sites."]}, "run_times": {"this_property": ["r²SCAN single point, 23 runs (spin-polarised): from 24 s (64 atoms, 16 k-points) to 89 s (128 atoms, 8 k-points) on 16 vCPUs, summing to 20 min.", "UppASD, classical Heisenberg Monte Carlo temperature scan with the model's ground state (16 spins and 124 couplings per cell, supercells of some thousands of spins): 23 s on 16 vCPUs (Intel Xeon).", "Together these used 5.4 vCPU-hours."]}}